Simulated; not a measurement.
{"formula": "BaSr2CaS4", "space_group": "P2/m", "property": "band gap", "method": {"name": "HSE06, without phonons or spin–orbit coupling, but for the values that name the coupling", "program": "dft", "known_error": "In our tests on 150 semiconductors to which it gave 1 to 4 eV, HSE06 missed the measured gap by 0.3 eV on average, and was up to about 1 eV too narrow in ionic ones."}, "structure": {"cell": {"a": 7.394, "b": 4.269, "c": 7.409, "beta": 109.41}, "sites": [["Ba", "1a", 0, 0, 0], ["Sr", "1e", 0.5, 0.5, 0], ["Sr", "1g", 0.5, 0, 0.5], ["Ca", "1f", 0, 0.5, 0.5], ["S", "2m", 0.2464, 0, 0.737], ["S", "2n", 0.2554, 0.5, 0.2647]], "relaxed_in": "r²SCAN+rVV10", "starting_structure": "a calculated one from the Alexandria database"}, "values": {"band_gap_eV": 3.26, "gap_type": "direct", "valence_top_at": "Γ", "conduction_bottom_at": "Γ", "least_direct_gap_eV": 3.26, "band_gap_with_spin_orbit_eV": 3.22}, "ground_state": {"method": "r²SCAN+rVV10", "program": "dft", "energy_above_hull_meV_per_atom": 47, "band_gap_eV": 2.65, "magnetic_order": "none"}, "notes_on_the_results": {"notes": ["The gap with spin–orbit coupling is HSE06's, less the 0.04 eV that the coupling takes from the gap in r²SCAN on this structure."]}, "run_times": {"this_property": ["HSE06 single point with band energies (8 atoms, 48 k-points, bands at 3 k-points): 16 s on 16 vCPUs (AMD EPYC).", "r²SCAN single point, 2 runs (8 atoms): 7 s (48 k-points) and 14 s (168 k-points) on 4 vCPUs (AMD EPYC).", "r²SCAN single point with band energies, 2 runs (8 atoms, 48 k-points): 8 s (bands at 26 k-points) and 14 s (bands at 108 k-points) on 4 vCPUs (AMD EPYC).", "r²SCAN+SOC single point with band energies (8 atoms, 48 k-points, with a search for the band edges over many further k-points): 13 s on 16 vCPUs (AMD EPYC).", "Together these used 11 vCPU-minutes.", "Of these, the runs added for a study of the band edges with spin–orbit coupling (methods run: r²SCAN, r²SCAN+SOC) used 6.3 vCPU-minutes.", "A calculation may also rest on runs that weren't added for it."]}}